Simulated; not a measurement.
{"what": "The least recoil energy that knocks Al off a surface, as in sputtering and in the ion step of plasma atomic layer etching", "surface": "bare α-Al₂O₃(0001)", "kick": "It's given to the Al atom, 50° from the outward normal, towards one azimuth that was drawn at random from those with no atom straight ahead.", "series": "Other records change the material, its ending, the modifier, its coverage, the kicked atoms or the angle.", "method": "Born–Oppenheimer molecular dynamics in plane-wave PAW DFT, with r²SCAN in VASP, a cutoff of 400 eV and no dipole correction. It has Γ alone, Gaussian smearing of 0.08 eV, whose free energy it follows, and the PAW files Al and O.", "search": "The kicked atoms are given one common velocity, and the rest start still, at 0 K. Velocity Verlet moves them on VASP's forces, with no thermostat and a time step that keeps each move under about 0.1 Å. As bonds stretch, the electrons are solved again from spin-polarised starts, and a lower state is taken. A trial near the threshold then goes back to about where that state became the lower. The energy that it still gains is added to the outward motion of the kicked atoms and their ligands. A trial ends once the leading atom has turned back, or has come clear, with whatever it carries, by 2.5 Å more than the covalent radii's sum and at least 4 Å, or by 0.8 Å less once it's over the whole slab and pulled by under 0.2 eV/Å. One that does neither in 1.6 ps or 700 steps, or that nears the slab's next image, counts as not leaving. One that is clear counts as leaving if it has energy to spare. That is its kinetic energy along the normal, less the binding that remains and the numerical drift of the total energy, of which a hot molecule, or one with atoms that weren't kicked, is charged only its rise's share. The binding comes from the slab and the fragment calculated apart, each neutral and as it stands. Kicks are tried until one that takes it off and one that doesn't lie within 6%. That assumes that a stronger kick never does less, which can fail where the atom runs into others or can take them with it. Where that seemed likely, a weaker kick was tried too.", "limits": "This is one site and one direction, and counts only the first flight. What leaves is taken to be neutral, and the electrons stay in their lowest state that was found. Their total spin is free to change, which a real flight may be too quick for, and would then cost more. There are no vibrations, which would spread the threshold, and no spin–orbit coupling, which would lower it for a heavy open-shell atom. It isn't the ion energy at which sputtering begins, since an ion passes on only part of its energy, and that has to be turned outwards.", "check_against_measurements": "Three thresholds in r²SCAN were checked against electron-beam damage. A threshold's largest part is the energy to free an atom, which was checked by 24 elements' cohesive energies, without zero-point or spin–orbit terms. In r²SCAN those are a mean of 0.36 eV (6%) off, and the differences between elements 0.51 eV (25%), of which 94% have the right sign. The three thresholds meet the marks that were set beforehand, and those differences miss theirs, of 20%. Neither check has a surface of this sort, so it's unchecked.", "slab": "Al₅₆O₈₄, over 137 Å². The slab was cut from the bulk crystal, with 4 Al–O₃–Al layers, of which the lowest is held. Its back is bare and relaxed. Its lattice is r²SCAN+rVV10's, from our DFT code. Its free atoms were relaxed in r²SCAN in VASP, to a largest force of 0.03 eV/Å.", "threshold_in_r²SCAN": {"eV": 23.4, "between_eV": [22.81, 24.06], "found": "where the spare energy vanishes, by interpolation", "the_Al_leaves_just_above_it_as": "Al", "ratio_to_the_frozen_removal_energy": 1.63, "note": "After a kick of 22.81 eV, Al comes clear, but too slowly along the normal to get away. It then still has 4.6 eV of sideways motion, and wasn't followed further, so it might bounce off, and a kick under this threshold remove it in the end."}, "the_kicked_atoms": {"about": "In r²SCAN, before the kick. Bonds are judged by distance, up to 1.25 times the covalent radii's sum, but none is counted between a compound's cations, and only one for an H on a non-metal. Bader's charges scatter by about 0.1 e between like atoms.", "kicked_mass_Da": 27.0, "depth_of_the_Al_under_the_highest_atom_Å": 0.0, "bonds_to_the_rest_Å": {"Al–O": [1.69, 1.69, 1.69]}, "in_the_way": "Going straight, a kicked Al would pass 1.38 Å from O 112. They're 1.69 Å apart at rest, and their covalent radii sum to 1.87. So it probably has to squeeze past, and the threshold may not be a measure of its bonds alone.", "Bader_charges_e": {"the_kicked_Al": 2.44, "mean_of_the_atoms_that_hold_it": {"O": -1.64}}, "the_slab's_gap_on_these_k_points_eV": 5.41}, "frozen_removal_energy": {"about": "The energy to take the kicked atoms far away with every atom frozen, theirs and the slab's, as single points on the r²SCAN structure. The slab and the free atoms are each neutral, and each the lowest that a few starting spins led to. The other methods start from r²SCAN's electronic states, and only rVV10 has long-range dispersion. Nothing relaxes, so it's more than a desorption energy.", "eV": {"r²SCAN": 14.37, "r²SCAN+rVV10": 14.54, "PBEsol": 14.7, "RPBE": 13.05, "HSE06": 14.15}, "the_methods": "agree that it costs energy", "spread_eV": 1.65, "spread_%_of_r²SCAN's": 11.5, "moments_in_r²SCAN_μB": {"free Al": 1, "the slab that is left": 3.0}}, "trials_in_r²SCAN": [{"kick_eV": 22.81, "outcome": "Al comes clear, but would fall back", "after_fs": 96, "steps_calculated": 103, "highest_rise_Å": 4.4, "kinetic_energy_along_the_normal_eV": 0.84, "binding_that_remains_eV": 1.14, "spare_eV": -0.37, "gained_by_changes_of_spin_state_eV": 0.11, "drift_of_the_total_energy_%_of_the_kick": 0.3}, {"kick_eV": 24.06, "outcome": "Al leaves", "after_fs": 85, "steps_calculated": 100, "highest_rise_Å": 4.5, "kinetic_energy_along_the_normal_eV": 1.55, "binding_that_remains_eV": 1.1, "spare_eV": 0.42, "gained_by_changes_of_spin_state_eV": 0.11, "drift_of_the_total_energy_%_of_the_kick": 0.1}, {"kick_eV": 31.75, "outcome": "Al leaves", "after_fs": 58, "steps_calculated": 87, "highest_rise_Å": 4.62, "kinetic_energy_along_the_normal_eV": 6.03, "binding_that_remains_eV": 1.1, "spare_eV": 4.91, "gained_by_changes_of_spin_state_eV": 0.55, "drift_of_the_total_energy_%_of_the_kick": 0.1}], "the_slowest_flight_that_left": {"about": "In r²SCAN, after the kick of 24.06 eV. The rise, the kinetic energy and the pull are along the normal, for the centre of mass of the kicked atoms with any ligands that hung on them, less any that have broken away. Their moment is that within the PAW spheres, which hold only part of it.", "columns": ["fs", "rise_Å", "kinetic_energy_eV", "the_cell's_potential_energy_eV", "pull_back_eV_per_Å", "moment_μB"], "rows": [[6.42, 0.54, 10.14, 4.16, -0.75, 0.0], [11.98, 1.01, 9.54, 6.08, 3.33, 0.24], [18.84, 1.54, 6.81, 9.44, 5.25, 0.16], [26.41, 2.03, 5.22, 11.31, 2.72, 0.0], [35.58, 2.55, 3.84, 12.98, 2.46, 0.0], [45.47, 3.03, 2.82, 14.03, 1.78, 0.0], [57.26, 3.52, 2.1, 15.11, 1.18, 0.0], [70.93, 4.02, 1.71, 15.18, 0.47, 0.05]], "hardest_pull_eV_per_Å": 6.06, "at_a_rise_of_Å": 1.47, "as_Al_comes_clear": {"angle_from_the_normal_deg": 62, "kinetic_energy_of_its_sideways_motion_eV": 5.32, "kinetic_energy_of_the_slab_eV": 1.87, "largest_move_of_an_atom_of_the_slab_Å": 0.37}}, "least_energy_of_a_particle_that_could_give_the_kick": {"about": "By the kinematics of one elastic head-on collision, from the r²SCAN threshold. They hold only for one direct hit from behind the atom, as by an electron that has crossed a thin foil, and aren't thresholds for a plasma's ions.", "an_ion_eV": {"He": 52.0, "Ne": 23.9, "Ar": 24.3, "Kr": 31.7, "Xe": 41.4}, "an_electron_keV": 234.0}, "tests_of_the_method": {"The frozen removal energy in r²SCAN on a shifted 2×2 mesh": {"eV": 14.37, "difference_eV": 0.0, "difference_%": 0.0}}, "structure": {"about": "In Å, with atoms counted from 0.", "cell": [[12.576, 0.0, 0.0], [-6.288, 10.891, 0.0], [0.0, 0.0, 20.8]], "symbols": ["Al", "Al", "Al", "Al", "Al", "Al", "Al", "O", "O", "O", "O", "O", "O", "O", "O", "O", "O", "O", "O", "O", "O", "O", "O", "O", "O", "O", "O", "O", "Al", "Al", "Al", "Al", "Al", "Al", "Al", "Al", "Al", "Al", "Al", "Al", "Al", "Al", "O", "O", "O", "O", "O", "O", "O", "O", "O", "O", "O", "O", "O", "O", "O", "O", "O", "O", "O", "O", "O", "Al", "Al", "Al", "Al", "Al", "Al", "Al", "Al", "Al", "Al", "Al", "Al", "Al", "Al", "O", "O", "O", "O", "O", "O", "O", "O", "O", "O", "O", "O", "O", "O", "O", "O", "O", "O", "O", "O", "O", "Al", "Al", "Al", "Al", "Al", "Al", "Al", "Al", "Al", "Al", "Al", "Al", "Al", "Al", "O", "O", "O", "O", "O", "O", "O", "O", "O", "O", "O", "O", "O", "O", "O", "O", "O", "O", "O", "O", "O", "Al", "Al", "Al", "Al", "Al", "Al", "Al"], "positions": [[0.001, 0.0, 2.0], [-0.897, 4.668, 2.0], [-1.796, 9.335, 2.0], [3.594, 3.112, 2.0], [2.696, 7.78, 2.0], [8.085, 1.556, 2.0], [7.187, 6.224, 2.0], [-3.37, 9.925, 2.137], [2.019, 3.702, 2.137], [1.121, 8.369, 2.137], [6.511, 2.146, 2.137], [5.612, 6.814, 2.137], [11.002, 0.59, 2.137], [-2.472, 5.258, 2.137], [3.871, 1.453, 2.137], [2.972, 6.121, 2.137], [2.074, 10.788, 2.137], [7.464, 4.565, 2.137], [6.565, 9.233, 2.137], [-0.621, 3.009, 2.137], [-1.519, 7.677, 2.137], [1.299, 1.069, 2.137], [0.401, 5.737, 2.137], [-0.498, 10.404, 2.137], [4.892, 4.181, 2.137], [3.994, 8.848, 2.137], [9.383, 2.625, 2.137], [-4.091, 7.293, 2.137], [0.899, 2.594, 3.002], [0.001, 7.261, 3.002], [5.39, 1.038, 3.002], [4.492, 5.705, 3.002], [3.594, 10.373, 3.002], [8.984, 4.149, 3.002], [-4.49, 8.817, 3.002], [2.696, 0.519, 3.282], [1.797, 5.187, 3.282], [0.899, 9.854, 3.282], [6.289, 3.631, 3.282], [5.391, 8.298, 3.282], [10.78, 2.075, 3.282], [-2.694, 6.742, 3.282], [0.611, 4.045, 4.281], [-0.287, 8.713, 4.281], [5.102, 2.49, 4.281], [4.204, 7.157, 4.281], [9.594, 0.934, 4.281], [8.696, 5.601, 4.281], [-4.778, 10.269, 4.281], [-0.214, 1.618, 4.281], [-1.112, 6.286, 4.281], [4.277, 0.062, 4.281], [3.379, 4.73, 4.281], [2.481, 9.397, 4.281], [7.87, 3.174, 4.281], [6.972, 7.842, 4.281], [2.301, 2.117, 4.281], [1.402, 6.784, 4.281], [6.792, 0.561, 4.281], [5.894, 5.229, 4.281], [4.995, 9.896, 4.281], [10.385, 3.673, 4.281], [-3.089, 8.34, 4.281], [0.001, 0.0, 5.177], [-0.897, 4.668, 5.177], [-1.795, 9.335, 5.177], [3.594, 3.112, 5.177], [2.695, 7.78, 5.177], [8.085, 1.557, 5.177], [7.187, 6.224, 5.177], [0.899, 2.593, 5.583], [0.001, 7.261, 5.583], [5.39, 1.038, 5.583], [4.493, 5.705, 5.582], [3.594, 10.373, 5.582], [8.984, 4.15, 5.582], [-4.49, 8.817, 5.583], [-0.61, 3.216, 6.478], [-1.508, 7.884, 6.478], [3.882, 1.66, 6.478], [2.984, 6.328, 6.478], [8.373, 0.104, 6.478], [7.475, 4.772, 6.478], [6.577, 9.44, 6.478], [1.114, 0.976, 6.478], [0.216, 5.643, 6.478], [-0.682, 10.311, 6.478], [4.708, 4.088, 6.478], [3.809, 8.755, 6.478], [9.199, 2.532, 6.478], [8.301, 7.199, 6.479], [-3.197, 9.812, 6.479], [2.193, 3.589, 6.478], [1.294, 8.256, 6.478], [6.684, 2.033, 6.478], [5.786, 6.701, 6.478], [11.175, 0.477, 6.479], [-2.299, 5.145, 6.478], [2.696, 0.519, 7.478], [1.798, 5.187, 7.477], [0.899, 9.854, 7.477], [6.289, 3.631, 7.478], [5.391, 8.298, 7.478], [10.78, 2.075, 7.477], [-2.694, 6.742, 7.478], [0.001, 0.001, 7.759], [-0.897, 4.668, 7.758], [-1.796, 9.336, 7.759], [3.594, 3.112, 7.758], [2.696, 7.78, 7.758], [8.085, 1.556, 7.758], [7.187, 6.224, 7.759], [2.474, 2.004, 8.623], [1.576, 6.671, 8.622], [6.965, 0.448, 8.623], [6.067, 5.116, 8.623], [5.169, 9.783, 8.623], [-2.017, 3.56, 8.622], [-2.915, 8.227, 8.623], [-4.767, 10.476, 8.623], [0.622, 4.252, 8.622], [-0.276, 8.92, 8.623], [5.114, 2.697, 8.622], [4.215, 7.364, 8.622], [9.605, 1.141, 8.622], [8.707, 5.808, 8.623], [-2.195, 10.86, 8.623], [3.194, 4.636, 8.622], [2.296, 9.304, 8.622], [7.686, 3.081, 8.622], [6.787, 7.748, 8.623], [-0.399, 1.525, 8.623], [-1.297, 6.192, 8.623], [0.899, 2.594, 8.765], [0.001, 7.261, 8.764], [5.391, 1.038, 8.763], [4.492, 5.705, 8.763], [3.593, 10.373, 8.76], [8.984, 4.15, 8.764], [-4.49, 8.817, 8.762]], "held_atoms": [0, 1, 2, 3, 4, 5, 6, 7, 8, 9, 10, 11, 12, 13, 14, 15, 16, 17, 18, 19, 20, 21, 22, 23, 24, 25, 26, 27, 28, 29, 30, 31, 32, 33, 34], "kicked_atoms": [133], "direction_of_the_kick": [0.745, 0.18, 0.643], "moves_of_over_0.2_Å_by_the_end_of_the_trial_at_24.06_eV": {"O 80": [0.12, -0.09, 0.18], "Al 106": [0.15, -0.15, 0.19], "Al 108": [-0.03, 0.02, 0.37], "O 120": [0.19, -0.15, 0.13], "O 127": [0.15, 0.06, 0.2], "Al 133": [4.95, 2.88, 4.5], "Al 136": [0.12, 0.06, -0.28]}}, "run_times": ["r²SCAN relaxation in VASP (140 atoms): 306 s on 32 vCPUs (AMD EPYC).", "single point in VASP (r²SCAN), 7 runs (139 to 140 atoms): 142 to 1,054 s each on 32 vCPUs (AMD EPYC).", "single points of a free atom or molecule in VASP, in several spin states (r²SCAN) (1 atoms): 30 s on 16 vCPUs (AMD EPYC).", "a leg of a r²SCAN trajectory in VASP, 15 runs (140 atoms): 1,428 to 6,897 s each on 32 vCPUs (AMD EPYC, Intel Xeon).", "single points in VASP (r²SCAN, r²SCAN+rVV10, PBEsol, RPBE), 2 runs (139 to 140 atoms): 167 to 322 s each on 32 vCPUs (AMD EPYC).", "single points of a free atom or molecule in VASP, in several spin states (r²SCAN, r²SCAN+rVV10, PBEsol, RPBE) (1 atoms): 40 s on 16 vCPUs (AMD EPYC).", "r²SCAN single point in VASP, with Bader's charges by critic2 (140 atoms): 178 s on 32 vCPUs (AMD EPYC).", "single points in VASP (r²SCAN, HSE06), 2 runs (139 to 140 atoms): 819 to 1,055 s each on 32 vCPUs (AMD EPYC).", "single points of a free atom or molecule in VASP, in several spin states (r²SCAN, HSE06) (1 atoms): 40 s on 16 vCPUs (AMD EPYC)."]}